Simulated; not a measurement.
{"material": "amorphous Al₀.₆Ta₀.₄O₁.₉ on monolayer MoS₂", "family": "amorphous insulators on monolayer channels", "design": {"channel": "MoS2", "host": "Al", "guest": "Ta", "share": 0.4, "nitrogen": 0}, "what": "one cell of amorphous Al₀.₆Ta₀.₄O₁.₉", "formula": "Al23Ta15O72", "method": "Quenched from the melt with the learned potential PET-MAD, which also gave the vibrations, and relaxed with its cell in r²SCAN (our DFT code). The gap with vibrations is from one snapshot, so its difference from the gap at rest is noisy. A gap is at Γ. It passes over one filled level for every 20 anions, and up to as many empty ones that are spread over fewer than ten atoms. The optical permittivity is from r²SCAN in VASP.", "check_against_measurements": {"summary": "This method failed its check, against 20 barriers for holes by photoemission on MoS₂ and WS₂ of one or more layers. A change of insulator was 1.31 eV off (root mean square), where 0.5 was allowed and predicting no change gives 1.28. The values were 1.0 eV off, and the worst, one each of TiO₂ and ZnO, 2.5 eV. Three changes of channel on silica were 0.95 eV off, against 0.57. Six conduction edges by internal photoemission were from 0.4 eV too low to 1.4 eV too high. These figures are from before hydrogen was tethered to the anions in the melt. The channel's gap, which the barrier for electrons subtracts, is unchecked, as are the density, the permittivity and the bonds.", "properties": {}}, "caveats": ["By our own rule, a cell is partly crystallised if its cations' strongest Bragg peak is over half a perfect crystal's. Glassy ones have 0.15 to 0.4 of it, and some lie between.", "The hybrid's gaps of these glasses can miss those of real films by about 2 eV either way. Silica's is 9.9 eV against a measured 8.9 (Afanas'ev and Stesmans, 2000)."], "quench_ps": 13.8, "partly_crystallised": false, "density_g_cm3": 4.733, "optical_permittivity_zz": 3.047, "gap_ev": {"r2scan": 4.244, "hse06": 5.375, "dielectric_dependent_pbe0": 6.905, "dielectric_dependent_pbe0_with_vibrations": 6.418}, "cations": {"Al": {"anions_around": 4.217, "median_bond_angstrom": 1.776}, "Ta": {"anions_around": 5.4, "median_bond_angstrom": 1.926}}, "largest_force_left_ev_angstrom": 0.057, "structure_from_learned_potential": {"lattice_angstrom": [[11.679, 0.0, 0.0], [0.0, 11.679, 0.0], [0.0, 0.0, 11.679]], "sites_fractional": [["O", 0.7908, 0.6539, 0.2703], ["Ta", 0.3367, 0.8904, 0.3733], ["O", 0.3651, 0.0536, 0.375], ["O", 0.0009, 0.6571, 0.1825], ["O", 0.2463, 0.5941, 0.1621], ["Ta", 0.2924, 0.9425, 0.703], ["Ta", 0.2851, 0.2122, 0.178], ["Ta", 0.163, 0.2428, 0.8957], ["Al", 0.0117, 0.7962, 0.0934], ["O", 0.7625, 0.7909, 0.8633], ["Al", 0.0555, 0.9676, 0.8716], ["O", 0.7415, 0.6396, 0.7], ["O", 0.9332, 0.1921, 0.6577], ["O", 0.7226, 0.516, 0.0767], ["O", 0.3683, 0.7439, 0.0026], ["O", 0.4272, 0.3484, 0.809], ["Al", 0.5094, 0.4702, 0.8384], ["O", 0.7706, 0.2727, 0.9957], ["O", 0.3823, 0.1834, 0.5763], ["O", 0.1107, 0.6288, 0.8516], ["Al", 0.5015, 0.2528, 0.5073], ["Al", 0.0209, 0.5036, 0.8694], ["Al", 0.89, 0.307, 0.5757], ["O", 0.3461, 0.9345, 0.55], ["O", 0.1829, 0.0478, 0.6373], ["O", 0.4244, 0.1443, 0.1653], ["O", 0.1747, 0.1066, 0.2057], ["Al", 0.3502, 0.4271, 0.384], ["O", 0.0941, 0.6053, 0.3617], ["O", 0.7401, 0.2021, 0.245], ["O", 0.7504, 0.1712, 0.7803], ["Al", 0.4862, 0.5286, 0.5599], ["O", 0.3135, 0.8398, 0.2249], ["O", 0.7116, 0.8071, 0.5312], ["O", 0.0788, 0.1117, 0.9142], ["Ta", 0.8181, 0.124, 0.3632], ["O", 0.6211, 0.7315, 0.0684], ["Al", 0.9994, 0.5377, 0.5749], ["O", 0.0889, 0.3921, 0.2661], ["O", 0.2235, 0.4419, 0.4626], ["Al", 0.488, 0.6426, 0.3349], ["O", 0.1639, 0.2186, 0.4424], ["O", 0.359, 0.6097, 0.5828], ["O", 0.083, 0.3645, 0.8415], ["Ta", 0.2489, 0.0958, 0.4934], ["Al", 0.5774, 0.7587, 0.4993], ["Al", 0.7444, 0.6715, 0.125], ["Al", 0.6882, 0.3014, 0.7322], ["O", 0.7874, 0.3884, 0.6593], ["O", 0.854, 0.0197, 0.5283], ["O", 0.9652, 0.0971, 0.3163], ["Ta", 0.2242, 0.6207, 0.4761], ["O", 0.512, 0.5373, 0.9746], ["Al", 0.1088, 0.3575, 0.4131], ["Ta", 0.9289, 0.675, 0.3477], ["O", 0.049, 0.8878, 0.2018], ["O", 0.568, 0.6112, 0.4625], ["O", 0.12, 0.6228, 0.5922], ["O", 0.5207, 0.5387, 0.7044], ["O", 0.6168, 0.1095, 0.0859], ["O", 0.1838, 0.8967, 0.8332], ["O", 0.0587, 0.4893, 0.0287], ["O", 0.1717, 0.9793, 0.3992], ["Ta", 0.2352, 0.7187, 0.877], ["Al", 0.8013, 0.8965, 0.4562], ["O", 0.8643, 0.4904, 0.8888], ["O", 0.6559, 0.4049, 0.8444], ["O", 0.7819, 0.0103, 0.9563], ["O", 0.5424, 0.7352, 0.8315], ["O", 0.156, 0.7585, 0.0311], ["Ta", 0.5794, 0.2096, 0.2124], ["O", 0.9187, 0.822, 0.4014], ["Al", 0.5739, 0.4959, 0.108], ["Ta", 0.6764, 0.7839, 0.731], ["O", 0.3437, 0.606, 0.8335], ["O", 0.5707, 0.2548, 0.6455], ["Ta", 0.4376, 0.2001, 0.7531], ["O", 0.4609, 0.3981, 0.4852], ["O", 0.8978, 0.5948, 0.481], ["O", 0.2417, 0.2768, 0.0346], ["O", 0.559, 0.3496, 0.1454], ["Ta", 0.6945, 0.1403, 0.9493], ["O", 0.4063, 0.0291, 0.7659], ["O", 0.9593, 0.9741, 0.7571], ["Al", 0.7597, 0.4202, 0.966], ["O", 0.4826, 0.7954, 0.3821], ["Ta", 0.1022, 0.5289, 0.1748], ["O", 0.5501, 0.1659, 0.8641], ["O", 0.9629, 0.5235, 0.7158], ["O", 0.0018, 0.3923, 0.5163], ["O", 0.7348, 0.9865, 0.3545], ["O", 0.5475, 0.2113, 0.3725], ["Al", 0.8163, 0.5181, 0.7426], ["Al", 0.0807, 0.0067, 0.2766], ["Ta", 0.8472, 0.0563, 0.6876], ["Al", 0.4306, 0.6765, 0.7201], ["O", 0.3576, 0.5744, 0.3609], ["Al", 0.8305, 0.8678, 0.9674], ["O", 0.9812, 0.8852, 0.9677], ["O", 0.8513, 0.7711, 0.0809], ["O", 0.2452, 0.7742, 0.4398], ["O", 0.2716, 0.2012, 0.7915], ["O", 0.5243, 0.7706, 0.6355], ["O", 0.8064, 0.2439, 0.4695], ["Al", 0.5132, 0.697, 0.9755], ["O", 0.3147, 0.7817, 0.7316], ["O", 0.534, 0.5806, 0.2162], ["Al", 0.2753, 0.7384, 0.1216], ["O", 0.3267, 0.3263, 0.2804], ["O", 0.72, 0.9456, 0.7076]]}, "structure_after_r2scan": {"lattice_angstrom": [[11.741, -0.007, -0.223], [-0.007, 11.453, -0.034], [-0.223, -0.034, 11.71]], "sites_fractional": [["O", 0.8002, 0.6827, 0.2673], ["Ta", 0.3339, 0.8929, 0.3711], ["O", 0.3412, 0.0659, 0.3634], ["O", 0.996, 0.6403, 0.1672], ["O", 0.2472, 0.5822, 0.1565], ["Ta", 0.2954, 0.9413, 0.7009], ["Ta", 0.2821, 0.1755, 0.1969], ["Ta", 0.1698, 0.2406, 0.907], ["Al", 0.0148, 0.7837, 0.0883], ["O", 0.7695, 0.7958, 0.8593], ["Al", 0.0606, 0.9639, 0.8706], ["O", 0.7401, 0.6446, 0.696], ["O", 0.9319, 0.1984, 0.6649], ["O", 0.7241, 0.524, 0.0797], ["O", 0.3697, 0.7407, 0.0025], ["O", 0.4259, 0.3549, 0.7998], ["Al", 0.5057, 0.4795, 0.8366], ["O", 0.7732, 0.2829, 0.003], ["O", 0.3752, 0.1846, 0.575], ["O", 0.1208, 0.62, 0.8505], ["Al", 0.4979, 0.2453, 0.5066], ["Al", 0.0252, 0.4968, 0.8658], ["Al", 0.8894, 0.3138, 0.5793], ["O", 0.3451, 0.9449, 0.5468], ["O", 0.181, 0.0482, 0.6422], ["O", 0.4263, 0.1263, 0.1668], ["O", 0.1631, 0.0692, 0.2003], ["Al", 0.3439, 0.418, 0.3823], ["O", 0.1059, 0.616, 0.349], ["O", 0.7355, 0.203, 0.2465], ["O", 0.7535, 0.1792, 0.7856], ["Al", 0.489, 0.5258, 0.5567], ["O", 0.3088, 0.8348, 0.2246], ["O", 0.7095, 0.8108, 0.5363], ["O", 0.0821, 0.11, 0.912], ["Ta", 0.8149, 0.1226, 0.3644], ["O", 0.6266, 0.7487, 0.0642], ["Al", 0.9977, 0.5499, 0.5725], ["O", 0.077, 0.3899, 0.2693], ["O", 0.2206, 0.4387, 0.4598], ["Al", 0.4838, 0.6422, 0.3328], ["O", 0.1435, 0.2159, 0.4469], ["O", 0.3631, 0.6073, 0.5784], ["O", 0.0924, 0.3599, 0.8355], ["Ta", 0.2353, 0.0962, 0.4971], ["Al", 0.5759, 0.7619, 0.499], ["Al", 0.747, 0.6832, 0.1229], ["Al", 0.6853, 0.3072, 0.7333], ["O", 0.7839, 0.3925, 0.6595], ["O", 0.8437, 0.0279, 0.5344], ["O", 0.9558, 0.084, 0.3123], ["Ta", 0.2255, 0.6177, 0.4726], ["O", 0.5168, 0.5419, 0.976], ["Al", 0.0973, 0.3593, 0.4156], ["Ta", 0.9454, 0.7023, 0.3348], ["O", 0.0343, 0.8482, 0.2261], ["O", 0.5664, 0.6117, 0.4607], ["O", 0.1253, 0.6255, 0.5873], ["O", 0.5261, 0.5411, 0.7008], ["O", 0.6165, 0.1155, 0.0814], ["O", 0.1881, 0.8921, 0.8323], ["O", 0.0621, 0.472, 0.0228], ["O", 0.1621, 0.972, 0.4066], ["Ta", 0.2425, 0.7157, 0.8739], ["Al", 0.7988, 0.898, 0.4616], ["O", 0.8678, 0.4938, 0.8865], ["O", 0.655, 0.4113, 0.8455], ["O", 0.7908, 0.0186, 0.9616], ["O", 0.5434, 0.7407, 0.8301], ["O", 0.1583, 0.7548, 0.0294], ["Ta", 0.5744, 0.2065, 0.2137], ["O", 0.9255, 0.8411, 0.4151], ["Al", 0.5765, 0.4996, 0.1119], ["Ta", 0.6752, 0.7905, 0.7305], ["O", 0.3545, 0.6027, 0.8282], ["O", 0.57, 0.2517, 0.6448], ["Ta", 0.4379, 0.2016, 0.7533], ["O", 0.4591, 0.3932, 0.4826], ["O", 0.9153, 0.6134, 0.4635], ["O", 0.2373, 0.2549, 0.0579], ["O", 0.5535, 0.354, 0.1562], ["Ta", 0.699, 0.148, 0.9525], ["O", 0.4147, 0.0231, 0.7631], ["O", 0.9565, 0.9694, 0.7598], ["Al", 0.7618, 0.4308, 0.9658], ["O", 0.4802, 0.7998, 0.3811], ["Ta", 0.1021, 0.5179, 0.1698], ["O", 0.5539, 0.1734, 0.8634], ["O", 0.9621, 0.5315, 0.7125], ["O", 0.9986, 0.4002, 0.5199], ["O", 0.7282, 0.9843, 0.356], ["O", 0.5475, 0.2006, 0.3752], ["Al", 0.8175, 0.5246, 0.7412], ["Al", 0.067, 0.9859, 0.2836], ["Ta", 0.8461, 0.0622, 0.6941], ["Al", 0.4334, 0.6777, 0.7141], ["O", 0.3577, 0.567, 0.3566], ["Al", 0.8386, 0.8744, 0.9646], ["O", 0.9901, 0.8905, 0.9747], ["O", 0.8575, 0.7699, 0.0704], ["O", 0.2537, 0.7748, 0.4404], ["O", 0.2837, 0.1915, 0.8151], ["O", 0.5212, 0.7766, 0.632], ["O", 0.814, 0.2502, 0.4654], ["Al", 0.5176, 0.7039, 0.9745], ["O", 0.313, 0.7774, 0.7261], ["O", 0.5347, 0.5972, 0.2099], ["Al", 0.278, 0.7281, 0.1197], ["O", 0.3151, 0.3042, 0.2907], ["O", 0.7142, 0.9554, 0.7108]]}, "run_times": ["r²SCAN and HSE06 on the channel in our DFT code, 2 runs (3 to 12 atoms): 8 to 30 s each on 16 vCPUs (AMD EPYC, Intel Xeon).", "melt, quench and vibrations of the glass with PET-MAD, 6 runs (110 atoms): 2,132 to 2,252 s each on 4 vCPUs (AMD EPYC).", "r²SCAN relaxation of the glass in our DFT code, 6 runs (110 atoms): 205 to 323 s each on 16 vCPUs (AMD EPYC, Intel Xeon).", "levels of the glass in our DFT code, once with HSE06 and twice with dielectric-dependent PBE0, 6 runs (110 atoms): 183 to 778 s each on 16 vCPUs (AMD EPYC, Intel Xeon).", "melt and quench of the film with PET-MAD, 16 runs (128 atoms): 789 to 2,928 s each on 4 vCPUs (AMD EPYC, Intel Xeon).", "relaxation of the sheet on the film with PET-MAD and D3, 16 runs (164 atoms): 311 to 569 s each on 4 vCPUs (AMD EPYC).", "r²SCAN+rVV10 relaxation of the stack in our DFT code, 16 runs (164 atoms): 71 to 203 s each on 16 vCPUs (AMD EPYC, Intel Xeon)."]}